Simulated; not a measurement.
{"formula": "LaScAs2", "space_group": "R-3m", "property": "orbital make-up of the electronic states", "method": {"name": "r²SCAN, with Löwdin's projections of the states", "program": "our DFT code", "known_error": "In our tests on 61 crystals, our DFT code and VASP agreed within 0.05 eV on a centre and 1 point on a share nine times in ten, but another choice of orbitals often changes a share by 10 to 60% of itself, and typically moves a centre by 0.1 eV, or by 0.3 for an early metal's d and 0.7 for a metal's p."}, "notes": ["Our DFT code projects the states on free atoms' orbitals, made orthogonal by Löwdin's method, and our own script averages over energy, so counts and shares are approximate.", "A shell's centre is the mean energy of the middle 80% of its filled states, over all its element's atoms, and its marks are the means around their 10% and 90% points. Its count includes its share of the bonds, so a formally empty shell has one too.", "Energies are from the Fermi level, and states are counted down to −12 eV, or −17 for La 5d, Sc 3d, As 4s and As 4p. A shell may have gaps between its marks, so its centre is a mean and needn't be a level. Weight in a distant band can pull a mark far out, and the centre too.", "Densities of states are of both spins, and are converged to about 5%, except beside narrow peaks and in dips. Those at the Fermi level are averaged over about 0.1 eV, so beside a steep edge they take in its tail.", "The rest of the states lies in shells that aren't named, such as most elements' outer s, or in no orbital, as between the atoms. Most metals' empty p shells aren't projected on, so their neighbours' counts and shares take in part of that weight.", "The d shells of La and Sc are wide enough to take in part of the neighbours' states, so their weight in the filled states and at the Fermi level can be too high.", "The f shell of La is empty in the free atom, so its count is mixed in from other states, and its weight in the filled states and at the Fermi level depends much on the projection."], "values": {"filled_shells": {"La 5d": {"electrons_per_atom": 2.0, "centre_eV": null, "lower_mark_eV": null, "upper_mark_eV": -1.0}, "La 4f": {"electrons_per_atom": 0.2, "centre_eV": -1.46, "lower_mark_eV": -4.7, "upper_mark_eV": -0.5}, "Sc 3d": {"electrons_per_atom": 1.6, "centre_eV": null, "lower_mark_eV": null, "upper_mark_eV": -1.0}, "As 4s": {"electrons_per_atom": 1.6, "centre_eV": -10.04, "lower_mark_eV": -10.6, "upper_mark_eV": -9.4}, "As 4p": {"electrons_per_atom": 4.0, "centre_eV": -2.05, "lower_mark_eV": -3.4, "upper_mark_eV": -1.0}}, "states_at_the_fermi_level_per_eV_per_atom": 0.087, "mean_states_per_eV_per_atom_in_ranges_from_the_fermi_level": {"−1.5 to 0 eV": 0.63, "−0.3 to 0 eV": 0.084, "0 to 0.3 eV": 0.086, "0 to 1.5 eV": 0.26}, "shares_at_the_fermi_level_percent": {"As 4p": 40, "La 5d": 29, "Sc 3d": 21, "La 4f": 7, "the rest": 3}, "states_at_the_fermi_level_per_eV_per_atom_of_its_element": {"La 5d": 0.1, "La 4f": 0.023, "Sc 3d": 0.075, "As 4s": 0.0, "As 4p": 0.07}}, "structure": {"cell": {"a": 4.142, "c": 20.149}, "sites": [["La", "3a", 0, 0, 0], ["Sc", "3b", 0, 0, 0.5], ["As", "6c", 0, 0, 0.2405]], "relaxed_in": "r²SCAN", "starting_structure": "a calculated one from the Alexandria database"}, "ground_state": {"method": "r²SCAN", "program": "our DFT code", "energy_above_hull_meV_per_atom": 56, "magnetic_order": "none"}, "notes_on_the_results": {"notes": ["Part of La 5d lies far down, among the s bands, which pull its lower mark down to −9.3 eV, and can pull its centre too, which comes out at −2.72 eV, so neither is given as a value.", "Part of Sc 3d lies far down, among the s bands, which pull its lower mark down to −6.5 eV, and can pull its centre too, which comes out at −1.92 eV, so neither is given as a value.", "Within 1.5 eV of the Fermi level the density of states, per eV and atom and averaged over about 0.1 eV, is highest (1.41) at −1.30 eV. It stays above half of that from −2.33 to −0.88 eV, which reaches beyond those 1.5 eV. Within 1.5 eV of the Fermi level it is lowest (0.080) at −0.05 eV."]}, "run_times": {"this_property": ["Our DFT code, r²SCAN single point with density of states (4 atoms, 10×10×10 k-mesh, 19×19×19 k-mesh for the density of states): 14 s on 16 vCPUs (AMD EPYC)."]}}